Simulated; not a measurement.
{"formula": "GeSiS3", "space_group": "P2_1/c", "property": "one free layer's structure and bands, and the energy to peel it off the crystal", "method": {"name": "r²SCAN+rVV10, with HSE06 for the gap that is marked so", "program": "dft", "known_error": "In our tests its exfoliation energies lay within the wide scatter of measurements for three crystals and 35% under the one measurement for a fourth, the gaps of 11 monolayers were on average a fifth narrower than tunnelling spectra give on a substrate (which itself narrows them), and the ionisation energies of three dichalcogenides were within 0.15 eV of the usual values on a substrate, so that with the narrow gaps their affinities came out 0.4 to 0.6 eV too large, while wide-gap BN's ionisation energy was 1.5 eV too small. Those tests were all without HSE06."}, "notes": ["X lies along the layer's a, and Y along its b.", "The layer's values leave out spin–orbit coupling.", "The layer was relaxed with about 14 Å of vacuum between its images, keeping its symmetry, and wasn't tested for distortions or unstable vibrations. Its cell is converged to about 0.3% by its stress, with any steps made between relaxations in fixed cells.", "The space group and the ground state are the bulk crystal's, as are the sizes of the errors in the later notes, though their warnings about the method hold for the layer too.", "The remaining notes are on the crystal's structure and ground state.", "The gap in r²SCAN+rVV10 is typically 20 to 30% too narrow, by our tests."], "caution": "Some of these results are doubtful; see the notes after them.", "values": {"exfoliation_energy_meV_per_Å2": 17.0, "exfoliation_energy_meV_per_atom": 59, "layer_band_gap_eV": 2.8, "layer_gap_is_direct": null, "layer_least_direct_gap_eV": 2.8, "layer_least_direct_gap_at": "Γ", "layer_band_gap_hse06_eV": 3.31, "layer_ionisation_energy_eV": 6.11, "layer_electron_affinity_eV": 3.31, "layer_magnetic_order": "none", "layer_thickness_between_outermost_nuclei_Å": 6.84, "layer_strain_when_freed_percent": {"least": 0.0, "greatest": 0.8}, "layer_spacing_in_the_crystal_Å": 6.74, "shortest_contact_between_layers_Å": 3.63}, "structure": {"free_layer": {"layer_group_in_its_standard_setting": "p2_1/b11", "cell": {"a": 6.562, "b": 10.575, "gamma": 90.0}, "columns": ["element", "x", "y", "height_Å"], "atoms": [["Ge", 0.2367, 0.4596, -0.848], ["Ge", 0.7367, 0.0404, -0.848], ["Ge", 0.2633, 0.9596, 0.848], ["Ge", 0.7633, 0.5404, 0.848], ["Si", 0.3848, 0.7736, -2.071], ["Si", 0.8848, 0.7264, -2.071], ["Si", 0.1152, 0.2736, 2.071], ["Si", 0.6152, 0.2264, 2.071], ["S", 0.1376, 0.7401, -3.419], ["S", 0.6376, 0.7599, -3.419], ["S", 0.3717, 0.9675, -1.447], ["S", 0.8717, 0.5325, -1.447], ["S", 0.3805, 0.6632, -0.322], ["S", 0.8805, 0.8368, -0.322], ["S", 0.1195, 0.1632, 0.322], ["S", 0.6195, 0.3368, 0.322], ["S", 0.1283, 0.4675, 1.447], ["S", 0.6283, 0.0325, 1.447], ["S", 0.3624, 0.2401, 3.419], ["S", 0.8624, 0.2599, 3.419]], "relaxed_in": "r²SCAN+rVV10"}, "bulk_crystal": {"cell": {"a": 7.05, "b": 10.49, "c": 6.562, "beta": 107.14}, "sites": [["Ge", "4e", 0.1245, 0.0429, 0.2774], ["Si", "4e", 0.3083, 0.7245, 0.4861], ["S", "4e", 0.0492, 0.664, 0.9], ["S", "4e", 0.2169, 0.5295, 0.4398], ["S", "4e", 0.5084, 0.7355, 0.8039]], "relaxed_in": "r²SCAN+rVV10", "starting_structure": "a calculated one from the Alexandria database"}}, "ground_state": {"method": "r²SCAN+rVV10", "program": "dft", "energy_above_hull_meV_per_atom": 26, "magnetic_order": "none"}, "notes_on_the_results": {"notes": ["The layer's gap comes out indirect, with its valence top at a point 0.2 of the way from Γ to Y and its conduction bottom at Γ, but by under 0.1 eV, too little for the method to settle.", "In HSE06, by the DFT code, at the same positions and without spin–orbit coupling, the layer's gap is 3.31 eV, direct or nearly so. The crystal's gap in HSE06 is 2.90 eV.", "The shortest contact between the crystal's layers is Ge–S, which may be partly a chemical bond, unlike those in the van der Waals crystals of our tests."]}, "run_times": {"this_property": ["r²SCAN+rVV10 single point, 13 runs (20 atoms): from 8 s (48 k-points) to 23 s (12 k-points, cell with vacuum) on 16 vCPUs (AMD EPYC), summing to 2.6 min.", "r²SCAN+rVV10 relaxation in a fixed cell, 4 runs (20 atoms, 12 k-points, cell with vacuum): from 71 s (4 steps) to 1.8 min (5 steps) on 16 vCPUs (AMD EPYC), summing to 6.3 min.", "r²SCAN+rVV10 single point with band energies, 3 runs (20 atoms, 12 k-points, cell with vacuum): from 28 s (bands at 12 k-points) to 40 s (bands at 34 k-points) on 16 vCPUs (AMD EPYC), summing to 1.7 min.", "HSE06 single point with band energies (20 atoms, 4 k-points, bands at 2 k-points, cell with vacuum): 4.7 min on 32 vCPUs (AMD EPYC).", "HSE06 single point with band energies (20 atoms, 24 k-points, bands at 2 k-points): 2.6 min on 16 vCPUs (Intel Xeon).", "Together these used 6.0 vCPU-hours."]}}